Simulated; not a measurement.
{"formula": "Ba2ErPuO6", "space_group": "C2/m", "property": "magnetic ground state among collinear orders", "method": {"name": "r²SCAN", "program": "our DFT code", "known_error": "On compounds of Ce, Yb and the actinides in our tests, it told rightly whether a magnet has a net moment or is an antiferromagnet in 29 of 41, and gave moments to 30 of 43 that have no magnetic order."}, "notes": ["The moments are spins alone, and a site's is that within a sphere whose radius is about 0.4 of its atom's shortest bond.", "The values with spin–orbit coupling rest on a further run, with no atom moved and the spins started along c. All the others leave it out. That run, and the one without it on the same k-points, are VASP's in r²SCAN, since our DFT code can't add it with our PAW files that hold 4f electrons in the core. VASP's hold them there too. A small change in an actinide's spin doesn't show that the coupling matters little.", "Er is calculated as trivalent, with its 4f electrons held in the core, so their moment and levels are left out. Its PAW file is pslibrary's, regenerated with an added f projector that was set by agreement with VASP.", "A partly filled 5f shell has several states in r²SCAN, and a calculation can end in one that is up to 0.1 eV per atom above the lowest, with another gap and another ranking of the magnetic orders. An order of the 5f electrons can distort a crystal far more here than it really does: in our tests it strained a cubic one by 3.5%.", "The moments on plutonium are the spins alone, without the orbital moment, which opposes the spin and is usually as large or larger. The real moments on plutonium, and their order, may be quite different, or they may vanish.", "r²SCAN puts the filled 5f levels of plutonium too high and the empty ones too low, so the real gap may be much wider than r²SCAN's, as it was by 1.5 to 2 eV in our tests of three dioxides.", "The ground state's values with spin–orbit coupling are our DFT code's without it, plus the changes that VASP finds in r²SCAN, since our DFT code can't add it with our PAW files that hold 4f electrons in the core."], "caution": "Some of these results are doubtful; see the notes after them.", "values": {"magnetic_order_without_4f_moments": "antiferromagnetic", "kind_of_order_is_decided_in_this_method": true, "net_moment_without_4f_moments_μB_per_formula_unit": 0.0, "site_moments_without_4f_moments_μB": {"Pu": [2.74, -2.74]}, "with_spin_orbit": {"sizes_of_spin_moments_without_4f_moments_μB": {"Pu": 2.65}}, "without_it_on_the_same_k_points": {"sizes_of_spin_moments_without_4f_moments_μB": {"Pu": 2.8}}, "list_of_orders_from_another_structure_or_filling": [{"order": "the ground state's order (spins opposed in half of the Pu–Pu pairs at 6.08 Å and half at 6.11 Å)", "energy_meV_per_magnetic_atom": -401}, {"order": "spins opposed in all of the Pu–Pu pairs at 6.08 Å and half at 6.11 Å", "energy_meV_per_magnetic_atom": -282}, {"order": "spins opposed in none of the Pu–Pu pairs at 6.08 Å and all at 6.11 Å", "energy_meV_per_magnetic_atom": -193}, {"order": "parallel spins", "energy_meV_per_magnetic_atom": 0}]}, "structure": {"cell": {"a": 10.556, "b": 6.092, "c": 6.138, "beta": 125.55}, "sites": [["Ba", "4i", 0.2502, 0, 0.7549], ["Er", "2a", 0, 0, 0], ["Pu", "2d", 0, 0.5, 0.5], ["O", "4i", 0.2555, 0, 0.3183], ["O", "8j", 0.0339, 0.2545, 0.7789]], "relaxed_in": "r²SCAN", "starting_structure": "a calculated one from the Alexandria database"}, "ground_state": {"method": "r²SCAN", "program": "our DFT code", "energy_above_hull_meV_per_atom": 0}, "notes_on_the_results": {"notes": ["By their coarse meshes of k-points, the list's energies can be several meV off.", "The crystal's relaxation began in space group I4/m with 10 atoms in the primitive cell, and didn't keep that symmetry.", "Spins are opposed in 3/5 of the Pu–Pu pairs at 6.09 Å and in none at 6.14 Å. The spins form alternating (110) layers, 5.0 Å apart. With its spins parallel, the net moment is 3.00 μB per formula unit, which counts the spin outside the spheres too.", "This is the lowest state found from seven collinear starts. The list's distances and energies, per Pu, are from rougher runs with fewer k-points, on the structure to which parallel spins first relaxed. With the two compared states relaxed and with the full k-points, this state lies 1.8 meV per Pu below parallel spins. The list leaves out the state without moments, which lies at +1535. In the list, the states at −193 and 0 are metals.", "Parallel spins gain 420 meV per Pu on leaving the crystal's symmetry, under which the electrons share a degenerate level's orbitals equally. That comes from filling some of those orbitals rather than others, together with the distortion, and mostly from the filling if the atoms hardly move. The comparison of the orders allows for it.", "Spin–orbit coupling, which the search of orders leaves out, splits an f shell's levels by itself, so the real crystal may gain nothing by distorting.", "The list is from before parallel spins gained 420 meV per Pu, so its differences hold much of that gain, and aren't couplings of the spins."]}}